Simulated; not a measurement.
{"formula": "SrRuO4", "space_group": "I4_1/amd", "property": "magnetic ordering temperature, exchange couplings and magnons", "method": {"name": "r²SCAN fit to collinear orders' energies, with a classical Monte Carlo", "program": "The DFT code and UppASD 6.0.2", "known_error": "On insulators in our tests, it came within a quarter of the measured ordering temperature for 8 of 17, and was mostly too high."}, "notes": ["These values belong to the calculated collinear order, which may well not be the real one, and another order would have others.", "The couplings are from the energies of collinear orders, with the relaxed crystal held. 12 runs were made, in cells of up to 24 atoms. The k-meshes have 30 to 45 points.", "The model leaves out anisotropy, which can hold a collinear order against a small gain.", "The Curie–Weiss temperature is much rougher than an ordering temperature, and can have the wrong sign where couplings compete.", "A coupling's neighbours are the number of such pairs that an atom of its first site has, on average.", "With the same couplings, quantum spins S would have mean-field and Curie–Weiss temperatures (S + 1)/S times as large as these classical ones.", "The remaining notes are on the crystal's structure and ground state.", "r²SCAN can choose the wrong magnetic order, or give one to a crystal that really has none."], "caution": "Some of these results are doubtful; see the notes after them.", "values": {"neel_temperature_K": null, "mean_field_temperature_K": null, "curie_weiss_temperature_K": -87, "model_keeps_the_order": false, "magnon_bandwidth_meV": null, "mean_spins_with_what_they_induce_μB": {"Ru": 2.0}, "chief_couplings": [{"pair": "Ru–Ru", "distance_Å": 4.19, "neighbours": 4, "spins": "opposed", "J_meV": -4.77}, {"pair": "Ru–Ru", "distance_Å": 6.39, "neighbours": 8, "spins": "parallel", "J_meV": -0.26}, {"pair": "Ru–Ru", "distance_Å": 6.76, "neighbours": 2, "spins": "parallel", "J_meV": -0.67}]}, "structure": {"origin_choice": 2, "cell": {"a": 7.677, "c": 6.76}, "sites": [["Sr", "4a", 0, 0.75, 0.125], ["Ru", "4b", 0, 0.25, 0.375], ["O", "16h", 0, 0.0707, 0.2106]], "relaxed_in": "r²SCAN", "starting_structure": "a calculated one from the Alexandria database"}, "ground_state": {"method": "r²SCAN", "program": "dft", "energy_above_hull_meV_per_atom": 28, "magnetic_order": "antiferromagnetic"}, "notes_on_the_results": {"notes": ["They are fitted to E = −Σ J e·e over pairs of unit vectors, so a positive J favours parallel spins. There are 5 couplings, out to 7.7 Å, which take in those of longer bonds. Of the couplings, 2 are too small to tell from none, and taken as none. The fit misses the energies by 0.12 meV per spin, where those energies span 19 meV per spin.", "All of one atom's couplings add up to: Ru +15.7 meV. In such a sum each counts as positive where it favours this order. In the model, parallel spins lie 19 meV per spin above this order, with the structure held.", "Cooled in UppASD, the model ends in a spiral or canted state, 0.27 meV per spin below this order. That gain is 3.3% of the cooled state's energy. In that state the Ru–Ru pairs at 4.19 Å that are opposed in this order have a mean cosine of −0.90, and the Ru–Ru pairs at 6.76 Å that are parallel in this order have a mean cosine of −0.22.", "In a classical Monte Carlo (UppASD) the cooled state orders at 31 K, against 63 K in mean field. Since that state isn't the collinear order that was calculated, neither of its temperatures is given as a value.", "The remaining notes are on the crystal's structure and ground state.", "The crystal lies 28 meV per atom above another structure of this formula, one from our own calculations in space group I4_1/a.", "Without a U, the gap in r²SCAN of a compound with moments on an open d shell can be several times too narrow.", "The ground state leaves out spin–orbit coupling, which is strong on Ru, and can change or remove the moments, and with them the order and any gap."]}, "run_times": {"this_property": ["r²SCAN single point, 7 runs (spin-polarised): from 10 s (12 atoms, 45 k-points) to 38 s (24 atoms, 32 k-points) on 4 vCPUs (AMD EPYC), summing to 2.6 min.", "r²SCAN single point, 5 runs (24 atoms, spin-polarised): from 7 s to 17 s (both of those: 30 k-points) on 16 vCPUs (AMD EPYC), summing to 55 s.", "UppASD, classical Heisenberg Monte Carlo temperature scan with the model's ground state (2 spins and 14 couplings per cell, supercells of some thousands of spins): 35 s on 16 vCPUs (AMD EPYC).", "Together these used 34 vCPU-minutes."]}}